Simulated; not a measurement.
{"formula": "PuBi", "space_group": "Fm-3m", "property": "optical response and colour of a metal", "method": {"name": "r²SCAN+rVV10", "program": "dft", "known_error": "In our tests on 21 metals, its reflectance near 633 nm missed the measured one by 4 percentage points in the median, but by 19 to 28 in copper, TiN and AuAl₂, and in an earlier test by 38 in VN."}, "notes": ["The spectrum is that of independent particles, without local fields or spin–orbit coupling. The free electrons' damping isn't calculated, but taken as 0.1 eV. The transitions between bands are smeared by 0.1 eV, and their lifetimes, which would smooth peaks and dips, are left out.", "A reflectance is a flat surface's at normal incidence, and the colour is that of its mirror reflection in daylight. They and ε are means over polarisations. The film is free-standing and has that mean ε, and the sunlight is AM1.5G. The sphere is far smaller than the wavelength, and a value for a range is a mean over photon energy. The dip is the lowest clear local minimum from 390 to 750 nm, and its place is only rough.", "These are the figures of the magnetic order that is given, and can change much with that order. The plasma energy and colour can be far off if the moments are false. Correlation, which makes the electrons of a narrow f band heavier, is left out, so the real plasma energies are probably lower. Its magnetic order, with its orbitals, has less symmetry than the structure, and so adds to any difference between polarisations. Domains, or warmth, would average that part out. r²SCAN+rVV10 misplaces the f levels of Pu, so the transitions from or to them are unreliable.", "The lowest plasmon is taken as the first energy at which ε₁ rises through zero with an ε₂ under 2, or under 5 if that zero is sharp. The strongest peak of energy loss can lie far higher. Over 8 eV ε₁ often grazes zero, so the plasmon can be many eV wide, and another zero could have counted. Its energy hasn't been tested against measurement.", "The remaining notes are on the crystal's structure and ground state.", "A partly filled 5f shell has several states in r²SCAN, and a calculation can end in one that is up to 0.1 eV per atom above the lowest, with another gap and another ranking of the magnetic orders. In our tests, r²SCAN's volumes for metals with moments on plutonium ran from 6% too small to 10% too large.", "The ground state's moments on plutonium are the spins alone, without the orbital moments that spin–orbit coupling brings. The real moments on plutonium, and their order, may be quite different, and in many such metals they vanish.", "DFT can miss strong correlation in the 5f bands of plutonium, so the real states at the Fermi level may be quite different.", "r²SCAN+rVV10 can give a metal moments that are too large, or that the real one lacks, and can choose the wrong order."], "caution": "The crystal's structure or ground state is in some doubt; see the notes after the results.", "values": {"unscreened_plasma_energy_of_free_electrons_eV": 1.43, "polarisation_of_plasmon_and_onset": "in the direction in which the crystal conducts best", "lowest_plasmon_eV": 10.59, "interband_onset_eV": null, "reflectance_percent": {"450 nm": 34, "550 nm": 34, "633 nm": 41, "650 nm": 42}, "permittivity_at_633_nm": {"ε1": 5.5, "ε2": 13}, "dip_in_reflectance": {"wavelength_nm": 510, "reflectance_percent": 33}, "interband_ε2": {"0.5 eV": 23, "0.75 eV": 18, "1 eV": 14, "1.25 eV": 15, "1.5 eV": 14, "2 eV": 13, "3 eV": 10, "5 eV": 9.6}, "colour_CIELAB": {"L*": 66, "a*": 7, "b*": 2, "C*": 8}, "sunlight_absorbed_by_an_opaque_piece_percent": 59, "daylight_through_a_10_nm_film_percent": 41, "width_of_hyperbolic_range_eV": null, "absorption_of_a_small_sphere_in_water_um2_per_um3": {"400 to 700 nm": 13, "700 to 1350 nm": 5.5}, "mean_interband_ε2_from_800_to_2500_nm": 16}, "structure": {"cell": {"a": 6.451}, "sites": [["Pu", "4a", 0, 0, 0], ["Bi", "4b", 0.5, 0.5, 0.5]], "relaxed_in": "r²SCAN+rVV10", "starting_structure": "a calculated one from the Materials Project"}, "ground_state": {"method": "r²SCAN+rVV10", "program": "dft", "energy_above_hull_meV_per_atom": 0, "magnetic_order": "antiferromagnetic"}, "notes_on_the_results": {"notes": ["The free electrons' plasma energy is 1.43 eV (1.9 along c, 1.1 along b and 1.1 along a). The plasmon is given for light polarised in the direction in which the crystal conducts best. That polarisation's ε₁ first rises through zero at 0.40 eV, but with an ε₂ of 16 that is too damped to count as a plasmon. The lowest zero that is sharp, or has little loss, is the plasmon at 10.59 eV.", "Up to 8 eV, the mean ε₂ of the transitions between bands has local peaks of 14 at 3.8 eV and 6.1 at 7.3 eV. For light polarised in the direction in which the crystal conducts best, the ε₂ of the transitions between bands is already over 1 at 0.3 eV, the lowest energy that is looked at, so no onset is given. A clear window, in which it stays under 1 just above the plasmon, is looked for only where the plasmon lies under 5 eV.", "Between 0.5 and 5 eV, a small sphere of it in water absorbs with its most prominent peak at 2.20 eV, where its cross-section for each volume is 16 μm² per μm³ and ε is 3.2 + 8.8i for the polarisation that absorbs most. By 5 eV that cross-section has risen further, to 51. The sphere's plasmon needs ε₁ near −3.5 and a small ε₂.", "From 4.81 eV to 5.46 eV, ε₁ is negative for one polarisation and positive for another, and that is the widest of several such stretches. But to count as hyperbolic it has to be larger in size than ε₂ in both, and no such range is 0.05 eV wide. Within that stretch it comes nearest at 5.20 eV, where ε is −1.0 + 9.3i at 43° from a and 0.88 + 9.0i along c.", "The order of its spins splits polarisations that the structure makes alike, so its contrast between polarisations and any hyperbolic range may owe something to that order, and aren't given as values.", "The remaining notes are on the crystal's structure and ground state.", "In its magnetic order, a distortion strains the crystal by up to 0.3%, which is averaged out in the structure that is given.", "Spin–orbit coupling takes the ground state's density of states at the Fermi level from 0.50 to 0.00 per eV per atom. So large a change may come from a sharp peak, and is then unreliable."]}, "run_times": {"this_property": ["r²SCAN+rVV10 single point with independent-particle optics (8 atoms, 392 k-points, 120 empty bands, spin-polarised): 31 min on 16 vCPUs (AMD EPYC)."]}}